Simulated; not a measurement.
{"material": "amorphous HfMgO₃ on monolayer MoTe₂", "family": "amorphous insulators on monolayer channels", "design": {"channel": "MoTe2", "host": "Hf", "guest": "Mg", "share": 0.5, "nitrogen": 0}, "what": "one cell of amorphous HfMgO₃", "formula": "Hf22Mg22O66", "method": "Quenched from the melt with the learned potential PET-MAD, which also gave the vibrations, and relaxed with its cell in r²SCAN (our DFT code). The gap with vibrations is from one snapshot, so its difference from the gap at rest is noisy. A gap is at Γ. It passes over one filled level for every 20 anions, and up to as many empty ones that are spread over fewer than ten atoms. The optical permittivity is from r²SCAN in VASP.", "check_against_measurements": {"summary": "This method failed its check, against 20 barriers for holes by photoemission on MoS₂ and WS₂ of one or more layers. A change of insulator was 1.31 eV off (root mean square), where 0.5 was allowed and predicting no change gives 1.28. The values were 1.0 eV off, and the worst, one each of TiO₂ and ZnO, 2.5 eV. Three changes of channel on silica were 0.95 eV off, against 0.57. Six conduction edges by internal photoemission were from 0.4 eV too low to 1.4 eV too high. These figures are from before hydrogen was tethered to the anions in the melt. The channel's gap, which the barrier for electrons subtracts, is unchecked, as are the density, the permittivity and the bonds.", "properties": {}}, "caveats": ["By our own rule, a cell is partly crystallised if its cations' strongest Bragg peak is over half a perfect crystal's. Glassy ones have 0.15 to 0.4 of it, and some lie between.", "The hybrid's gaps of these glasses can miss those of real films by about 2 eV either way. Silica's is 9.9 eV against a measured 8.9 (Afanas'ev and Stesmans, 2000)."], "quench_ps": 14.1, "partly_crystallised": false, "density_g_cm3": 6.785, "optical_permittivity_zz": 3.574, "gap_ev": {"r2scan": 4.531, "hse06": 5.53, "dielectric_dependent_pbe0": 6.549, "dielectric_dependent_pbe0_with_vibrations": 6.307}, "cations": {"Hf": {"anions_around": 6.091, "median_bond_angstrom": 2.091}, "Mg": {"anions_around": 4.864, "median_bond_angstrom": 2.038}}, "largest_force_left_ev_angstrom": 0.461, "structure_from_learned_potential": {"lattice_angstrom": [[11.068, 0.0, 0.0], [0.0, 11.068, 0.0], [0.0, 0.0, 11.068]], "sites_fractional": [["O", 0.1862, 0.0045, 0.6622], ["Mg", 0.2705, 0.9685, 0.8218], ["O", 0.437, 0.6698, 0.9219], ["O", 0.3867, 0.879, 0.4621], ["O", 0.3663, 0.3672, 0.8204], ["Mg", 0.3232, 0.0253, 0.5428], ["Mg", 0.0208, 0.3793, 0.2832], ["Mg", 0.7392, 0.9829, 0.9281], ["Hf", 0.5468, 0.7809, 0.4559], ["O", 0.712, 0.3744, 0.1214], ["Hf", 0.2626, 0.5401, 0.2039], ["O", 0.6779, 0.6319, 0.4562], ["O", 0.1187, 0.6322, 0.9296], ["O", 0.6044, 0.684, 0.0915], ["O", 0.5687, 0.9019, 0.9262], ["O", 0.4076, 0.3464, 0.4979], ["Hf", 0.2173, 0.4306, 0.7171], ["O", 0.1729, 0.7706, 0.537], ["Mg", 0.19, 0.8626, 0.1104], ["O", 0.2652, 0.132, 0.403], ["Hf", 0.7995, 0.2285, 0.179], ["Hf", 0.303, 0.2717, 0.0092], ["Hf", 0.0068, 0.1576, 0.9769], ["O", 0.0293, 0.7772, 0.0944], ["O", 0.6222, 0.4804, 0.9156], ["O", 0.4613, 0.978, 0.1408], ["O", 0.9565, 0.5286, 0.3811], ["Hf", 0.564, 0.2364, 0.4897], ["O", 0.615, 0.3727, 0.3772], ["O", 0.0621, 0.2273, 0.3967], ["Mg", 0.7133, 0.7462, 0.218], ["Hf", 0.9149, 0.9239, 0.132], ["O", 0.4733, 0.3264, 0.0406], ["O", 0.5674, 0.8298, 0.2824], ["O", 0.7644, 0.102, 0.3108], ["Mg", 0.3662, 0.0568, 0.2737], ["O", 0.3672, 0.8264, 0.7472], ["Hf", 0.4683, 0.2231, 0.7583], ["O", 0.463, 0.1138, 0.6152], ["O", 0.1218, 0.8333, 0.8114], ["Hf", 0.1241, 0.1103, 0.2579], ["O", 0.7988, 0.5871, 0.2127], ["O", 0.0579, 0.4425, 0.7831], ["O", 0.7323, 0.8666, 0.4823], ["Mg", 0.5431, 0.3618, 0.2025], ["Hf", 0.975, 0.6389, 0.2322], ["Hf", 0.4667, 0.7948, 0.0874], ["Hf", 0.6207, 0.0132, 0.2401], ["O", 0.841, 0.1098, 0.0364], ["O", 0.7964, 0.3284, 0.8479], ["O", 0.428, 0.4908, 0.2504], ["Mg", 0.083, 0.6217, 0.4735], ["O", 0.7457, 0.0261, 0.7551], ["Hf", 0.2626, 0.7139, 0.8665], ["Mg", 0.2568, 0.8006, 0.3608], ["O", 0.1491, 0.6629, 0.311], ["O", 0.3036, 0.862, 0.9767], ["O", 0.7309, 0.9162, 0.1292], ["Mg", 0.4847, 0.495, 0.4195], ["O", 0.2843, 0.6008, 0.7224], ["O", 0.9655, 0.0073, 0.5452], ["O", 0.2782, 0.4658, 0.0344], ["O", 0.2027, 0.4037, 0.3107], ["Mg", 0.329, 0.7291, 0.6], ["Hf", 0.7642, 0.5065, 0.8076], ["O", 0.6253, 0.1542, 0.124], ["O", 0.9926, 0.2384, 0.1573], ["O", 0.208, 0.26, 0.6399], ["O", 0.0789, 0.0216, 0.0734], ["O", 0.4294, 0.6464, 0.4823], ["Mg", 0.6439, 0.3055, 0.969], ["O", 0.5926, 0.1673, 0.8718], ["Hf", 0.0531, 0.8642, 0.635], ["Mg", 0.7158, 0.5484, 0.0635], ["O", 0.9699, 0.0205, 0.2998], ["O", 0.9647, 0.136, 0.8044], ["Mg", 0.0705, 0.1439, 0.6606], ["O", 0.0551, 0.5033, 0.1431], ["O", 0.611, 0.299, 0.668], ["O", 0.6766, 0.663, 0.7498], ["Mg", 0.5013, 0.0692, 0.9922], ["Mg", 0.4471, 0.4876, 0.9463], ["O", 0.5164, 0.1095, 0.3627], ["O", 0.8801, 0.801, 0.2654], ["Hf", 0.9709, 0.7414, 0.8993], ["O", 0.326, 0.7234, 0.1756], ["Mg", 0.0867, 0.4647, 0.9714], ["O", 0.726, 0.144, 0.5399], ["O", 0.9479, 0.7497, 0.5096], ["O", 0.1423, 0.4648, 0.5493], ["O", 0.2734, 0.1763, 0.1579], ["O", 0.9103, 0.7736, 0.7288], ["Hf", 0.5401, 0.7781, 0.8013], ["Hf", 0.8918, 0.1593, 0.4398], ["Mg", 0.8953, 0.8906, 0.4132], ["Hf", 0.7899, 0.1947, 0.7234], ["O", 0.5743, 0.836, 0.6331], ["Hf", 0.787, 0.7039, 0.5902], ["O", 0.883, 0.8859, 0.9534], ["Mg", 0.7734, 0.4851, 0.3652], ["O", 0.9234, 0.2543, 0.6011], ["O", 0.1297, 0.2882, 0.9548], ["O", 0.3526, 0.1255, 0.8931], ["Mg", 0.9765, 0.4228, 0.6188], ["Hf", 0.2335, 0.3055, 0.4598], ["O", 0.8386, 0.5292, 0.6367], ["O", 0.2159, 0.9477, 0.2638], ["Mg", 0.6724, 0.9822, 0.6043], ["O", 0.8568, 0.5933, 0.9338], ["O", 0.8518, 0.3142, 0.3378]]}, "structure_after_r2scan": {"lattice_angstrom": [[11.2, -0.14, 0.075], [-0.14, 10.992, -0.01], [0.075, -0.01, 10.972]], "sites_fractional": [["O", 0.2183, 0.9775, 0.6748], ["Mg", 0.2518, 0.9332, 0.8449], ["O", 0.4532, 0.6749, 0.9175], ["O", 0.4112, 0.903, 0.443], ["O", 0.344, 0.3823, 0.8397], ["Mg", 0.3793, 0.9867, 0.5981], ["Mg", 0.036, 0.3869, 0.2797], ["Mg", 0.742, 0.9878, 0.9371], ["Hf", 0.5694, 0.806, 0.476], ["O", 0.6838, 0.3719, 0.1172], ["Hf", 0.2719, 0.5602, 0.2154], ["O", 0.6902, 0.6507, 0.4305], ["O", 0.0951, 0.5698, 0.8832], ["O", 0.5985, 0.6809, 0.1168], ["O", 0.5661, 0.9027, 0.9181], ["O", 0.4114, 0.3587, 0.5107], ["Hf", 0.1672, 0.4186, 0.7597], ["O", 0.1966, 0.7478, 0.538], ["Mg", 0.1888, 0.8541, 0.1322], ["O", 0.2727, 0.1519, 0.3982], ["Hf", 0.7987, 0.2395, 0.1285], ["Hf", 0.3103, 0.2564, 0.9814], ["Hf", 0.0553, 0.1555, 0.9996], ["O", 0.0294, 0.7567, 0.0807], ["O", 0.6024, 0.4816, 0.9186], ["O", 0.4607, 0.9685, 0.1372], ["O", 0.9575, 0.5219, 0.3865], ["Hf", 0.565, 0.2312, 0.4614], ["O", 0.6234, 0.3869, 0.3805], ["O", 0.0632, 0.2424, 0.3951], ["Mg", 0.7154, 0.7412, 0.2404], ["Hf", 0.9156, 0.911, 0.1117], ["O", 0.4433, 0.3385, 0.0674], ["O", 0.6144, 0.8728, 0.3155], ["O", 0.7617, 0.1225, 0.265], ["Mg", 0.3821, 0.0258, 0.3135], ["O", 0.3608, 0.8009, 0.7533], ["Hf", 0.44, 0.2902, 0.7088], ["O", 0.474, 0.1427, 0.6019], ["O", 0.123, 0.8002, 0.8236], ["Hf", 0.136, 0.1021, 0.2823], ["O", 0.8098, 0.5874, 0.1987], ["O", 0.9896, 0.373, 0.7654], ["O", 0.7542, 0.8642, 0.5293], ["Mg", 0.5308, 0.3734, 0.2161], ["Hf", 0.9791, 0.6439, 0.2355], ["Hf", 0.4638, 0.7835, 0.0788], ["Hf", 0.6257, 0.0198, 0.2054], ["O", 0.8809, 0.0888, 0.0305], ["O", 0.7625, 0.3159, 0.857], ["O", 0.4287, 0.5044, 0.2729], ["Mg", 0.0958, 0.6078, 0.4692], ["O", 0.7673, 0.0649, 0.7734], ["Hf", 0.255, 0.6759, 0.887], ["Mg", 0.2756, 0.799, 0.377], ["O", 0.1508, 0.6784, 0.3078], ["O", 0.2933, 0.829, 0.9927], ["O", 0.7325, 0.9096, 0.1156], ["Mg", 0.5072, 0.5138, 0.4353], ["O", 0.2772, 0.5707, 0.7377], ["O", 0.005, 0.9851, 0.5673], ["O", 0.2896, 0.5582, 0.0339], ["O", 0.2046, 0.4327, 0.3362], ["Mg", 0.329, 0.6854, 0.6201], ["Hf", 0.7172, 0.4815, 0.7803], ["O", 0.6441, 0.1315, 0.0462], ["O", 0.9617, 0.297, 0.073], ["O", 0.2273, 0.2623, 0.6573], ["O", 0.081, 0.001, 0.104], ["O", 0.4566, 0.6645, 0.509], ["Mg", 0.6037, 0.2976, 0.962], ["O", 0.4814, 0.2012, 0.8639], ["Hf", 0.0747, 0.8385, 0.6387], ["Mg", 0.7094, 0.5491, 0.0542], ["O", 0.9639, 0.0396, 0.3227], ["O", 0.0259, 0.1249, 0.82], ["Mg", 0.1106, 0.111, 0.6553], ["O", 0.067, 0.5109, 0.1495], ["O", 0.5896, 0.382, 0.6813], ["O", 0.6676, 0.6722, 0.7215], ["Mg", 0.4809, 0.0529, 0.9681], ["Mg", 0.4386, 0.4974, 0.9599], ["O", 0.5168, 0.1496, 0.3105], ["O", 0.889, 0.8096, 0.2682], ["Hf", 0.9603, 0.7085, 0.8928], ["O", 0.3494, 0.7374, 0.2139], ["Mg", 0.022, 0.4431, 0.9883], ["O", 0.7104, 0.1394, 0.4976], ["O", 0.9693, 0.7406, 0.5004], ["O", 0.1293, 0.4579, 0.5724], ["O", 0.1905, 0.2076, 0.1381], ["O", 0.9236, 0.7464, 0.7203], ["Hf", 0.537, 0.7832, 0.7881], ["Hf", 0.8772, 0.1781, 0.4083], ["Mg", 0.9129, 0.895, 0.4278], ["Hf", 0.8765, 0.2109, 0.7654], ["O", 0.5514, 0.9, 0.6408], ["Hf", 0.8071, 0.69, 0.5803], ["O", 0.8722, 0.8564, 0.9426], ["Mg", 0.7778, 0.4836, 0.3471], ["O", 0.9064, 0.2381, 0.5855], ["O", 0.1476, 0.3153, 0.9299], ["O", 0.289, 0.0827, 0.9387], ["Mg", 0.9575, 0.4136, 0.5874], ["Hf", 0.2358, 0.3197, 0.4712], ["O", 0.8196, 0.5109, 0.6204], ["O", 0.222, 0.9446, 0.2852], ["Mg", 0.6978, 0.0089, 0.6248], ["O", 0.84, 0.5675, 0.9161], ["O", 0.8622, 0.3205, 0.297]]}, "run_times": ["r²SCAN and HSE06 on the channel in our DFT code, 2 runs (3 to 12 atoms): 17 to 235 s each on 16 vCPUs (AMD EPYC, Intel Xeon).", "melt, quench and vibrations of the glass with PET-MAD, 6 runs (110 atoms): 1,648 to 2,528 s each on 4 vCPUs (AMD EPYC).", "r²SCAN relaxation of the glass in our DFT code, 6 runs (110 atoms): 123 to 495 s each on 16 vCPUs (AMD EPYC, Intel Xeon).", "levels of the glass in our DFT code, once with HSE06 and twice with dielectric-dependent PBE0, 6 runs (110 atoms): 381 to 506 s each on 16 vCPUs (AMD EPYC).", "melt and quench of the film with PET-MAD, 16 runs (162 atoms): 2,779 to 4,248 s each on 4 vCPUs (AMD EPYC).", "relaxation of the sheet on the film with PET-MAD and D3, 16 runs (198 atoms): 366 to 785 s each on 4 vCPUs (AMD EPYC, Intel Xeon).", "r²SCAN+rVV10 relaxation of the stack in our DFT code, 15 runs (198 atoms): 132 to 308 s each on 16 vCPUs (AMD EPYC, Intel Xeon).", "r²SCAN+rVV10 relaxation of the stack in our DFT code, with no result as it stopped with an error, 2 runs: 454 to 759 s each on 16 vCPUs (AMD EPYC, Intel Xeon)."]}